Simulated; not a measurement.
{"formula": "Ca2AuAs2", "space_group": "C2/m", "property": "band gap", "method": {"name": "HSE06, without phonons or spin–orbit coupling, but for the values that name the coupling", "program": "dft", "known_error": "In our tests HSE06 closed several narrow gaps, of up to 0.3 eV, and an optical one of 0.75 eV. A zero can also be false where the real crystal has a lower symmetry."}, "values": {"band_gap_eV": 0.0, "band_gap_with_spin_orbit_eV": 0.0}, "structure": {"cell": {"a": 11.257, "b": 4.309, "c": 10.664, "beta": 113.82}, "sites": [["Ca", "4i", 0.0841, 0, 0.4038], ["Ca", "4i", 0.304, 0, 0.8409], ["Au", "4i", 0.4231, 0, 0.1867], ["As", "4i", 0.0654, 0, 0.931], ["As", "4i", 0.3293, 0, 0.3693]], "relaxed_in": "r²SCAN", "starting_structure": "a calculated one from the Alexandria database"}, "ground_state": {"method": "r²SCAN", "program": "dft", "energy_above_hull_meV_per_atom": 96, "band_gap_eV": 0.0, "band_gap_with_spin_orbit_eV": 0.0, "magnetic_order": "none"}, "notes_on_the_results": {"notes": ["The valence and conduction bands overlap, by at least 0.42 eV.", "When HSE06 is made self-consistent with spin–orbit coupling, any gap is still under 0.05 eV."]}, "run_times": {"this_property": ["HSE06 single point with band energies (10 atoms, 100 k-points, bands at 7 k-points): 33 s on 16 vCPUs (AMD EPYC).", "HSE06+SOC single point with band energies (10 atoms, 100 k-points, bands at 2 k-points): 2.9 min on 32 vCPUs (AMD EPYC).", "Together these used 1.7 vCPU-hours."]}}